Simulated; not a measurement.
{"formula": "Ba2Zr2Si3O12", "space_group": "P2_13", "property": "refractive index and optical absorption", "method": {"name": "r²SCAN by independent particles, moved to HSE06's gap, without excitons, local fields, phonons or spin–orbit coupling", "program": "dft", "known_error": "In our tests on 54 crystals with direct gaps over 1.2 eV, it missed the refractive index measured below the gap by 3% on average, while Abbe numbers were about a quarter too high, and absorption near the edge was often only half the measured."}, "notes": ["The onsets share the error of HSE06's gap. In our tests on 19 crystals other than halides to which it gave over 6 eV, HSE06 missed the measured gap, mostly an edge of absorption, by 0.65 eV on average, and was usually too narrow.", "The remaining notes are on the crystal's structure and ground state.", "The gap in r²SCAN is typically 20 to 30% too narrow, by our tests."], "structure": {"cell": {"a": 10.332}, "sites": [["Ba", "4a", 0.0508, 0.0508, 0.0508], ["Ba", "4a", 0.8206, 0.8206, 0.8206], ["Zr", "4a", 0.3353, 0.3353, 0.3353], ["Zr", "4a", 0.6045, 0.6045, 0.6045], ["Si", "12b", 0.0234, 0.211, 0.378], ["O", "12b", 0.0148, 0.5488, 0.7661], ["O", "12b", 0.0157, 0.0639, 0.3211], ["O", "12b", 0.0535, 0.807, 0.2214], ["O", "12b", 0.0952, 0.8283, 0.7492]], "relaxed_in": "r²SCAN", "starting_structure": "a calculated one from the Materials Project"}, "values": {"refractive_index_at_long_wavelengths": 1.77, "electronic_permittivity": 3.12, "refractive_index_at_589_nm": 1.79, "abbe_number": 49, "onset_of_direct_absorption_at_1_per_μm_eV": 6.31, "onset_above_band_gap_eV": 0.17, "onset_of_direct_absorption_at_10_per_μm_eV": 6.57, "direct_absorption_at_589_nm_per_μm": 0, "efficiency_of_an_ideal_solar_cell_0.5_μm_thick_by_direct_absorption_percent": 0.0}, "ground_state": {"method": "r²SCAN", "program": "dft", "energy_above_hull_meV_per_atom": 23, "magnetic_order": "none"}, "notes_on_the_results": {"notes": ["Every transition is moved up by 1.06 eV, which makes the least direct gap 6.15 eV, as in HSE06. That is also its band gap, to within 0.02 eV.", "The transition across r²SCAN's least direct gap, at Γ, is weak: its Kane energy 2|p|²/m is 0.06 eV, as a mean over polarisations. That is summed over the 3 transitions within about 0.03 eV of the lowest. The first transition at that point whose mean Kane energy is 1 eV or more lies 0.77 eV higher.", "Up to 13 eV, the mean ε₂, smoothed by 0.1 eV, has peaks of 3.5 at 7.8 eV and 3.1 at 11.3 eV."]}, "run_times": {"this_property": ["HSE06 single point with band energies (76 atoms, 2×2×2 k-mesh, bands at 1 k-point): 67 s on 32 vCPUs (AMD EPYC).", "r²SCAN single point with independent-particle optics (76 atoms, 3×3×3 k-mesh, 568 bands, k·p interpolation between the k-points): 84 s on 16 vCPUs (Intel Xeon).", "r²SCAN single point with independent-particle optics (76 atoms, 3×3×3 k-mesh, 1 k-point for the optics, 224 empty bands): 46 s on 16 vCPUs (Intel Xeon).", "Together these used 70 vCPU-minutes."]}}